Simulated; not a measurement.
{"formula": "C6H18Cl2N6Pt", "space_group": "P2_1/c", "property": "relaxed structure and formation energy", "method": {"name": "r²SCAN+rVV10", "program": "dft", "known_error": "On molecular and organic crystals with hydrogen in our tests, none with a Hubbard U, it put 14 formation energies 0.1 eV per atom below their measured enthalpies, and made volumes 5% too small, on average. Its competing phases and elements may have used any of our builds. Put on one zero, their energies agreed within 0.13 meV per atom in nine of ten, but about one magnetic run in fifty ended in another state."}, "notes": ["The values with spin–orbit coupling rest on a further run, with no atom moved. All the others leave it out.", "The hull is built from a list of measured and predicted phases of these elements, in the same method. Most of those were relaxed by a learned potential and then loosely by DFT, which in a few left the potential's cell as it was.", "In our tests the cohesive energies of 22 transition metals missed by 0.4 eV per atom on average, and a compound carries its elements' errors in proportion.", "The formation energy leaves out zero-point energy, which matters with so much hydrogen, and in our tests those of compounds rich in N–H bonds lay 0.06 to 0.19 eV per atom below their measured enthalpies.", "The cohesive energy is relative to free atoms, and not to free molecules.", "An organic compound can lie far above the hull and still keep, since its bonds change only over high barriers.", "The groups are judged by their atoms' distances, and leave out bonds to metals.", "A label such as C1 counts that element's sites, in the structure's order.", "The formation energy is relative to fcc Pt, graphite, N₂ molecules, H₂ molecules and Cl₂ molecules.", "Our list of phases has no other structure of this formula, so none was compared.", "In a crystal of molecules, the gap in r²SCAN+rVV10 was typically 35 to 45% narrower than by G₀W₀ in our tests."], "values": {"formation_energy_eV_per_atom": -0.264, "energy_above_hull_meV_per_atom": 145, "cohesive_energy_eV_per_atom": 4.08, "band_gap_eV": 3.04, "gap_is_direct": false, "least_direct_gap_eV": 3.08, "density_g_per_cm3": 2.42, "volume_Å3_per_atom": 9.16, "magnetic_order": "none", "formation_energy_with_spin_orbit_eV_per_atom": -0.263, "band_gap_with_spin_orbit_eV": 3.0, "least_direct_gap_with_spin_orbit_eV": 3.02, "covalent_groups_of_non_metals_per_formula_unit": {"C3H9N3": 2}, "dimensions_of_bonding": 0, "is_polar": false, "nearest_neighbours_Å": {"N–H": 1.01, "C–H": 1.09, "C–N": 1.32, "Pt–N": 2.02, "Pt–Cl": 2.3}, "neighbours": {"Pt": "2 N at 2.02 Å (180° apart) and 2 Cl at 2.30 Å [PtN₂Cl₂ square]", "C1": "3 N (1 at 1.32, 1 at 1.35 and 1 at 1.36 Å)", "C2 and C3": "3 H at 1.09 to 1.10 Å and 1 N at 1.45 Å", "N1": "2 H at 1.01 Å (117° apart) and 1 C at 1.36 Å", "N2": "1 H at 1.01 Å, 1 C at 1.32 Å and 1 Pt at 2.02 Å (C–N–Pt 126°)", "N3": "3 C (1 at 1.35 and 2 at 1.45 Å)", "H1": "1 N at 1.01 Å, facing 1 N at 2.82 Å (N–H···N 125°, beyond van der Waals contact)", "H2": "1 N at 1.01 Å, facing 1 Cl at 2.43 Å (N–H···Cl 167°)", "H3": "1 N at 1.01 Å, facing 1 Cl at 2.59 Å (N–H···Cl 169°)", "H4, H5, H6, H7, H8 and H9": "1 C at 1.09 to 1.10 Å", "Cl": "1 Pt at 2.30 Å"}, "lowest_mixture_of_other_formulas": [{"formula": "Pt(NH3)4Cl2·4NH3", "space_group": "P2_1/c", "share_of_atoms": 0.636, "formation_energy_eV_per_atom": -0.471, "structure_is_from": "the Materials Project"}, {"formula": "C", "share_of_atoms": 0.176}, {"formula": "NH4Cl", "space_group": "P-43m", "share_of_atoms": 0.145, "formation_energy_eV_per_atom": -0.706, "structure_is_from": "the Materials Project"}, {"formula": "C3H6N6", "space_group": "P2_1/c", "share_of_atoms": 0.03, "formation_energy_eV_per_atom": -0.23}, {"formula": "Pt", "share_of_atoms": 0.012}], "energy_above_that_mixture_meV_per_atom": 145}, "measured": ["Measured at 120 K: a = 8.592 Å, b = 5.920 Å, c = 13.002 Å and β = 107.15° (Tyan et al., Dalton Transactions, 2008; COD 7004422). The relaxed volume is 4.4% smaller. In the measured cell, the relaxed fractional coordinates put every atom but H within 0.08 Å of its measured place, and every H within 0.24 Å. A measured place of H is often rough, above all where it was found with X-rays, which hardly see H and put it too near the atom that it is bonded to.", "Measured: volume 9.57 Å³/atom (120 K, diffraction)."], "structure": {"cell": {"a": 8.263, "b": 5.868, "c": 12.956, "beta": 105.84}, "sites": [["Pt", "2a", 0, 0, 0], ["C", "4e", 0.1918, 0.1512, 0.2201], ["C", "4e", 0.3347, 0.2357, 0.4065], ["C", "4e", 0.3989, 0.0427, 0.7579], ["N", "4e", 0.1172, 0.5246, 0.7575], ["N", "4e", 0.15, 0.1944, 0.1165], ["N", "4e", 0.3042, 0.2214, 0.7925], ["H", "4e", 0.0459, 0.6279, 0.7006], ["H", "4e", 0.1653, 0.5919, 0.8316], ["H", "4e", 0.1817, 0.1484, 0.596], ["H", "4e", 0.2162, 0.2137, 0.4272], ["H", "4e", 0.3271, 0.6156, 0.2391], ["H", "4e", 0.3975, 0.1171, 0.9505], ["H", "4e", 0.4132, 0.0846, 0.4319], ["H", "4e", 0.4346, 0.0957, 0.6863], ["H", "4e", 0.5135, 0.0128, 0.822], ["Cl", "4e", 0.2154, 0.7432, 0.0126]], "relaxed_in": "r²SCAN+rVV10", "before_relaxation": {"source": "a measured one from the Crystallography Open Database", "space_group": "P2_1/c", "cell": {"a": 8.592, "b": 5.92, "c": 13.002, "beta": 107.15}, "sites": [["Pt", "2a", 0, 0, 0], ["C", "4e", 0.1912, 0.1469, 0.2219], ["C", "4e", 0.3417, 0.2297, 0.4093], ["C", "4e", 0.3923, 0.05, 0.7595], ["N", "4e", 0.1228, 0.5293, 0.7584], ["N", "4e", 0.1455, 0.1911, 0.1185], ["N", "4e", 0.3019, 0.2275, 0.7946], ["H", "4e", 0.052, 0.6282, 0.7119], ["H", "4e", 0.1711, 0.5996, 0.8173], ["H", "4e", 0.2034, 0.1688, 0.6083], ["H", "4e", 0.2411, 0.2132, 0.4295], ["H", "4e", 0.3247, 0.586, 0.2416], ["H", "4e", 0.4051, 0.1435, 0.949], ["H", "4e", 0.4059, 0.0906, 0.427], ["H", "4e", 0.4212, 0.1012, 0.6958], ["H", "4e", 0.4918, 0.0156, 0.8175], ["Cl", "4e", 0.2073, 0.7458, 0.014]]}}, "notes_on_the_results": {"notes": ["DFT reaches this structure both by itself and after a learned potential has taken the relaxation's first steps. No distortion of lower symmetry was looked for, except any that an order of spins or orbitals brings, so the crystal may be unstable against one.", "The strongest bonds, judged by their lengths, form separate PtC₆N₆H₁₈Cl₂ groups, and the shortest contact between those is H–H at 2.18 Å. Between atoms other than H it is C–N at 3.26 Å.", "The relaxed crystal is itself among the listed phases, and the Materials Project or the COD lists a sample in its space group.", "No moments survive from a start with parallel spins.", "The band gap is indirect, from the zone-boundary point k = (0.5, 0, 0) to Γ. The least direct gap lies at Γ. Here k is in the reciprocal axes of the conventional cell."]}, "run_times": {"relaxation_and_ground_state": ["The learned potential PET-MAD, first guess at the structure, which DFT may not use (66 atoms): 43 s on 4 vCPUs (AMD EPYC).", "r²SCAN+rVV10 single point, 3 runs (66 atoms): from 6 s (12 k-points) to 23 s (18 k-points, spin-polarised) on 16 vCPUs, summing to 38 s.", "r²SCAN+rVV10 relaxation, 5 runs (66 atoms): from 8 s (18 k-points, 2 steps) to 25 s (18 k-points, 13 steps) on 16 vCPUs (AMD EPYC), summing to 80 s.", "r²SCAN+rVV10 single point with band energies, 2 runs (66 atoms, 18 k-points): 10 s (bands at 31 k-points) and 26 s (bands at 55 k-points) on 16 vCPUs.", "r²SCAN+rVV10+SOC single point with band energies (66 atoms, 12 k-points, bands at 14 k-points): 52 s on 16 vCPUs (Intel Xeon).", "Together these used 58 vCPU-minutes."]}}